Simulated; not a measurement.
{"formula": "Rb3Ge2I7", "space_group": "I4/mmm", "property": "electric field gradients and quadrupole couplings", "method": {"name": "r²SCAN+rVV10", "program": "dft", "known_error": "In our tests on 74 crystals, 83 quadrupole couplings of various elements lay typically 10% from the measured ones, and within 25% four times in five, though small ones can be far off."}, "notes": ["The gradients are for atoms at rest. Vzz is the tensor's principal value of largest size. A coupling is the size of eQVzz/h, for the isotope's tabulated quadrupole moment Q (Stone, IAEA, INDC(NDS)-0833, 2021). A site's number counts its element's sites in the structure's order.", "Spin–orbit coupling is left out, which can move the gradients at and beside I. In our tests it moved some heavy elements' by next to nothing, and Bi's in Bi₂Se₃ by over half.", "The remaining notes are on the crystal's structure and ground state.", "With spin–orbit coupling a gap in r²SCAN+rVV10 is usually too narrow, so it needn't be nearer the real one than the gap without."], "caution": "The crystal's structure or ground state is in some doubt; see the notes after the results.", "structure": {"cell": {"a": 5.827, "c": 29.764}, "sites": [["Rb", "2a", 0, 0, 0], ["Rb", "4e", 0, 0, 0.1786], ["Ge", "4e", 0, 0, 0.3981], ["I", "2b", 0, 0, 0.5], ["I", "4e", 0, 0, 0.3002], ["I", "8g", 0, 0.5, 0.0968]], "relaxed_in": "r²SCAN+rVV10", "starting_structure": "a calculated one from the Alexandria database"}, "values": {"sites": {"Rb1": {"Vzz_1e21_V_per_m2": 0.61, "asymmetry": 0.0, "isotope": "87Rb", "quadrupole_coupling_size_MHz": 1.97, "highest_NQR_line_MHz": 0.987}, "Rb2": {"Vzz_1e21_V_per_m2": -1.12, "asymmetry": 0.0, "isotope": "87Rb", "quadrupole_coupling_size_MHz": 3.62, "highest_NQR_line_MHz": 1.81}, "Ge": {"Vzz_1e21_V_per_m2": 0.082, "asymmetry": 0.0, "isotope": "73Ge", "quadrupole_coupling_size_MHz": 0.387, "highest_NQR_line_MHz": 0.064}, "I1": {"Vzz_1e21_V_per_m2": 38.5, "asymmetry": 0.0, "Vzz_axis": "along c (towards a neighbouring Ge)", "isotope": "127I", "quadrupole_coupling_size_MHz": 641, "highest_NQR_line_MHz": 192}, "I2": {"Vzz_1e21_V_per_m2": 29.9, "asymmetry": 0.0, "Vzz_axis": "along c (towards a neighbouring Ge)", "isotope": "127I", "quadrupole_coupling_size_MHz": 497, "highest_NQR_line_MHz": 149}, "I3": {"Vzz_1e21_V_per_m2": 46.7, "asymmetry": 0.08, "Vzz_axis": "at right angles to c (towards a neighbouring Ge)", "isotope": "127I", "quadrupole_coupling_size_MHz": 777, "highest_NQR_line_MHz": 233}}}, "ground_state": {"method": "r²SCAN+rVV10", "program": "dft", "energy_above_hull_meV_per_atom": 31, "magnetic_order": "none"}, "notes_on_the_results": {"notes": ["By Löwdin's projections, I1's p orbital along the axis of Vzz holds 1.56 electrons, and the two across it 1.93 each on average; I2's p orbital along the axis of Vzz holds 1.65 electrons, and the two across it 1.93 each on average; I3's p orbital along the axis of Vzz holds 1.50 electrons, and the two across it 1.92 each on average. These counts move charge from anions to cations, so they compare only between sites with like neighbours, and to about 0.03 electron. In our tests such counts followed large changes of a gradient, but not always those of about 10%.", "The remaining notes are on the crystal's structure and ground state.", "At its size, the gap in r²SCAN+rVV10 is typically 20 to 40% too narrow, by our tests, and can be under half the real one."]}, "run_times": {"this_property": ["r²SCAN+rVV10 single point with electric field gradients (12 atoms, 100 k-points): 56 s on 4 vCPUs (Intel Xeon).", "r²SCAN+rVV10 single point (12 atoms, 100 k-points): 56 s on 4 vCPUs (Intel Xeon).", "Together these used 7.5 vCPU-minutes."]}}